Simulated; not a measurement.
{"formula": "CoIrSi", "space_group": "Pnma", "property": "Bader charges", "method": {"name": "r²SCAN, with Bader's analysis of the density", "program": "our DFT code", "known_error": "In our tests on over 100 crystals, our DFT code's and VASP's mean charges of an element differed by 0.01 e in the median, and by about 0.3 e at most, in perchlorates, where our DFT code's match a calculation with all the electrons."}, "notes": ["A Bader charge is not an oxidation state: in a salt it's usually smaller, and in an alloy it also counts how the atoms share the space.", "Our own script averages the atoms' charges, and gives any maximum of the density on a bond between two like atoms of a non-metal or metalloid to those atoms.", "Electrons between the atoms, as in an electride, count as an atom's unless the density has a maximum there.", "The values leave out spin–orbit coupling.", "The remaining notes are on the crystal's structure and ground state.", "r²SCAN puts the magnetic metals Cr, Fe and Co too low in energy beside many of their compounds, so one that has been made can seem unstable, most of all where that element is among its competing phases.", "r²SCAN can give a metal moments that are too large, or that the real one lacks, and can choose the wrong order."], "values": {"mean_charges_e": {"Co": 0.24, "Ir": -1.44, "Si": 1.2}, "mean_basin_volumes_Å3": {"Co": 10.0, "Ir": 18.1, "Si": 8.5}}, "structure": {"cell": {"a": 5.058, "b": 3.897, "c": 7.431}, "sites": [["Co", "4c", 0.0308, 0.25, 0.2202], ["Ir", "4c", 0.1833, 0.25, 0.5614], ["Si", "4c", 0.1886, 0.25, 0.8916]], "relaxed_in": "r²SCAN", "starting_structure": "a calculated one from the Alexandria database"}, "ground_state": {"method": "r²SCAN", "program": "our DFT code", "energy_above_hull_meV_per_atom": 33, "magnetic_order": "ferromagnetic"}, "run_times": {"this_property": ["Our DFT code, r²SCAN single point with Bader charges (12 atoms, 768 k-points, spin-polarised): 26 s on 16 vCPUs (AMD EPYC)."]}}